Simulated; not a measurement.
{"formula": "Rb3As", "space_group": "P6_3/mmc", "property": "dielectric response", "method": {"name": "r²SCAN perturbation theory for the field, and r²SCAN+rVV10 finite displacements for the vibrations, at 0 K", "program": "dft", "known_error": "In our tests against measurements, in r²SCAN, electronic permittivities of main-group and closed-shell compounds were typically 4% too high (65 crystals), and static ones under 20 were 4% off (85, mostly measured at room temperature)."}, "notes": ["The indices and the reflectance, at normal incidence, hold well below the gap and above the vibrations, and the polarisability is by Clausius and Mossotti's relation. A single permittivity is a mean over directions, and the single index and the reflectance follow from the mean electronic permittivity. The principal indices are listed lowest first, and the birefringence is their spread.", "Tensors have x along a and y in the plane of a and b, and a Born tensor is that of the atom at its site's listed position, with a row for each direction of the field. An element's sites are numbered in the structure's order.", "The listed frequencies are harmonic, at Γ and transverse, with each degenerate set given once. Stability away from Γ wasn't calculated."], "caution": "Some of these results are doubtful; see the notes after them.", "values": {"static_permittivity": 13.6, "electronic_permittivity": 6.83, "ionic_permittivity": 6.74, "refractive_index": 2.61, "principal_refractive_indices": [2.522, 2.522, 2.788], "birefringence": 0.267, "reflectance_below_the_gap": 0.199, "electronic_polarisability_Å3_per_formula_unit": 26.3, "static_permittivity_tensor": [[10.9, 0, 0], [0, 10.9, 0], [0, 0, 18.9]], "electronic_permittivity_tensor": [[6.36, 0, 0], [0, 6.36, 0], [0, 0, 7.78]], "born_charges_e": [{"site": "Rb1", "mean": 0.94, "tensor": [[0.91, 0, 0], [0, 0.91, 0], [0, 0, 1.01]]}, {"site": "Rb2", "mean": 0.84, "tensor": [[0.8, 0, 0], [0, 0.8, 0], [0, 0, 0.92]]}, {"site": "As", "mean": -2.63, "tensor": [[-2.52, 0, 0], [0, -2.52, 0], [0, 0, -2.86]]}], "infrared_active_frequencies_cm-1": [34, 66, 91, 107], "permittivity_that_each_adds": [2.39, 1.84, 1.33, 1.18], "other_optical_frequencies_cm-1": [36, 38, 40, 60, 64, 69, 93, 97, 104, 107], "highest_polar_longitudinal_frequency_cm-1": 124}, "structure": {"cell": {"a": 6.023, "c": 10.624}, "sites": [["Rb", "2b", 0, 0, 0.25], ["Rb", "4f", "1/3", "2/3", 0.5818], ["As", "2c", "1/3", "2/3", 0.25]], "relaxed_in": "r²SCAN+rVV10", "starting_structure": "a calculated one from the Materials Project"}, "ground_state": {"method": "r²SCAN+rVV10", "program": "dft", "energy_above_hull_meV_per_atom": 0, "magnetic_order": "none"}, "notes_on_the_results": {"notes": ["The least direct gap is only 0.32 eV in r²SCAN+rVV10, whose gaps are usually too narrow, so the electronic permittivity and the figures that grow with it may be too large. In our tests r²SCAN's ε∞ was 7% above measurement in GaAs, but 29% in Cu₂O, whose band edge has d states.", "Of the 6.74 that the ions add to the mean permittivity, 2.39 comes from the vibration at 34 cm⁻¹ (kinetic energy 86% Rb and 14% As), 1.84 from that at 66 cm⁻¹ (69% Rb and 31% As) and 1.33 from that at 91 cm⁻¹ (63% As and 37% Rb). The polar vibrations' mean frequency, weighted by what each adds and taken over inverse squares, is 49 cm⁻¹.", "The lowest optical vibration's kinetic energy is 86% Rb and 14% As, and the highest one's 53% Rb and 47% As.", "With so narrow a gap the electronic permittivity can be far off.", "The structure's symmetry forbids piezoelectricity.", "The remaining notes are on the crystal's structure and ground state.", "In r²SCAN+rVV10, a gap as narrow as this crystal's is often half the real one, or less."]}, "run_times": {"this_property": ["r²SCAN+rVV10 finite-difference Γ-point phonons with their ground state, 2 runs (8 atoms): 49 s (144 k-points) and 2.0 min (600 k-points) on 16 vCPUs (AMD EPYC).", "r²SCAN DFPT permittivity and Born charges with their ground state (8 atoms, 144 k-points, further k-points of its own for the field's response): 49 s on 16 vCPUs (AMD EPYC).", "Together these used 58 vCPU-minutes."]}}